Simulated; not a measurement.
{"formula": "MgPdZn2Ga", "space_group": "Cmcm", "property": "electric field gradients and quadrupole couplings", "method": {"name": "r²SCAN", "program": "our DFT code", "known_error": "In our tests on 74 crystals, 83 quadrupole couplings of various elements lay typically 10% from the measured ones, and within 25% four times in five, though small ones can be far off."}, "notes": ["The gradients are for atoms at rest. Vzz is the tensor's principal value of largest size. A coupling is the size of eQVzz/h, for the isotope's tabulated quadrupole moment Q (Stone, IAEA, INDC(NDS)-0833, 2021).", "The gradient at Pd is what is left of large parts that cancel. In our repeats of gradients over 0.3 × 10²¹ V/m² that passed our other checks, our DFT code's and VASP's sizes differed by over a quarter at 3 of 36 sites of Pd and 12 of 55 of Pt."], "caution": "Some of these results are doubtful; see the notes after them.", "values": {"sites": {"Mg": {"Vzz_1e21_V_per_m2": -1.13, "asymmetry": 0.23, "isotope": "25Mg", "quadrupole_coupling_size_MHz": 5.45, "highest_NQR_line_MHz": 1.62}, "Pd": {"Vzz_1e21_V_per_m2": -2.7, "asymmetry": 0.22, "isotope": "105Pd", "quadrupole_coupling_size_MHz": 43.1, "highest_NQR_line_MHz": 12.8}, "Zn": {"Vzz_1e21_V_per_m2": 5.63, "asymmetry": 0.19, "isotope": "67Zn", "quadrupole_coupling_size_MHz": 16.6, "highest_NQR_line_MHz": 4.95}, "Ga": {"Vzz_1e21_V_per_m2": -10.4, "asymmetry": 0.21, "Vzz_axis": "towards a neighbouring Pd", "isotope": "69Ga", "quadrupole_coupling_size_MHz": 43.0, "highest_NQR_line_MHz": 21.7}}}, "structure": {"cell": {"a": 4.295, "b": 9.413, "c": 7.922}, "sites": [["Mg", "4c", 0, 0.4439, 0.25], ["Pd", "4c", 0, 0.1566, 0.25], ["Zn", "8f", 0, 0.2844, 0.5762], ["Ga", "4a", 0, 0, 0]], "relaxed_in": "r²SCAN", "starting_structure": "a calculated one from the Alexandria database"}, "ground_state": {"method": "r²SCAN", "program": "our DFT code", "energy_above_hull_meV_per_atom": 32, "magnetic_order": "none"}, "notes_on_the_results": {"notes": ["By Löwdin's projections, Ga's p orbital along the axis of Vzz holds 1.09 electrons, and the two across it 1.05 each on average. These counts move charge from anions to cations, so they compare only between sites with like neighbours, and to about 0.03 electron. In our tests an imbalance of under 0.2 electron followed the gradient poorly.", "At Mg, Pd and Zn, a coarser mesh of k-points may change the gradient by up to a quarter, or by 0.04 × 10²¹ V/m² where it is small."]}, "run_times": {"this_property": ["Our DFT code, r²SCAN single point with electric field gradients, 2 runs (10 atoms): 17 s (1,176 k-points) and 33 s (2,880 k-points) on 16 vCPUs (AMD EPYC).", "Our DFT code, r²SCAN single point (10 atoms, 640 k-points): 50 s on 4 vCPUs (AMD EPYC).", "Together these used 17 vCPU-minutes."]}}